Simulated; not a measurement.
{"formula": "Rb3ReH8", "space_group": "I-42m", "property": "Bader charges", "method": {"name": "r²SCAN, with Bader's analysis of the density", "program": "our DFT code", "known_error": "In our tests on over 100 crystals, our DFT code's and VASP's mean charges of an element differed by 0.01 e in the median, and by about 0.3 e at most, in perchlorates, where our DFT code's match a calculation with all the electrons."}, "notes": ["Sites are numbered by element in the order of the structure's list, and are given only where an element's atoms differ by 0.05 e or more.", "A Bader charge is not an oxidation state: in a salt it's usually smaller, and in an alloy it also counts how the atoms share the space.", "Our own script averages the atoms' charges, and gives any maximum of the density on a bond between two like atoms of a non-metal or metalloid to those atoms.", "The values leave out spin–orbit coupling.", "The remaining notes are on the crystal's structure and ground state.", "The gap in r²SCAN is typically 20 to 30% too narrow, by our tests."], "structure": {"cell": {"a": 6.55, "c": 8.279}, "sites": [["Rb", "2a", 0, 0, 0], ["Rb", "4d", 0, 0.5, 0.25], ["Re", "2b", 0, 0, 0.5], ["H", "8i", 0.1048, 0.1048, 0.3316], ["H", "8i", 0.1819, 0.1819, 0.5527]], "relaxed_in": "r²SCAN", "starting_structure": "a calculated one from the Alexandria database"}, "values": {"mean_charges_e": {"Rb": 0.81, "Re": 1.01, "H": -0.43}, "charges_of_unlike_sites_e": {"H1": -0.4, "H2": -0.46}, "mean_basin_volumes_Å3": {"Rb": 28.1, "Re": 16.3, "H": 9.7}}, "ground_state": {"method": "r²SCAN", "program": "our DFT code", "energy_above_hull_meV_per_atom": 0, "magnetic_order": "none"}, "run_times": {"this_property": ["Our DFT code, r²SCAN single point with Bader charges (12 atoms, 192 k-points): 15 s on 4 vCPUs (Intel Xeon)."]}}